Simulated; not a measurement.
{"formula": "Cr3Mn", "space_group": "P4/mmm", "property": "electric field gradients and quadrupole couplings", "method": {"name": "r²SCAN", "program": "dft", "known_error": "In our tests on 74 crystals, none a known magnet or with a U, 83 quadrupole couplings lay typically 10% from the measured ones, but small ones can be far off, and in four salts with nearly degenerate d orbitals Fe's Mössbauer splittings were mostly 1.6 to 3 times too large."}, "notes": ["The gradients are for atoms at rest. Vzz is the tensor's principal value of largest size. A coupling is the size of eQVzz/h, for the isotope's tabulated quadrupole moment Q (Stone, IAEA, INDC(NDS)-0833, 2021). A site's number counts its element's sites in the structure's order.", "The gradients are those of the magnetic state, whose order, uneven filling of the orbitals or slight distortion can give a site a gradient or an asymmetry that the structure's symmetry forbids. Where it makes a site's atoms differ, the largest is given. An NQR line leaves out the hyperfine field of that order, which would split it.", "The remaining notes are on the crystal's structure and ground state.", "r²SCAN puts the magnetic metals Cr, Fe and Co too low in energy beside many of their compounds, so one that has been made can seem unstable, most of all where that element is among its competing phases.", "r²SCAN can give a metal moments that are too large, or that the real one lacks, and can choose the wrong order.", "r²SCAN's large moments on Cr made several metals' volumes over 5% too large in our tests."], "caution": "Some of these results are doubtful; see the notes after them.", "structure": {"cell": {"a": 4.253, "c": 2.985}, "sites": [["Cr", "1a", 0, 0, 0], ["Cr", "2e", 0, 0.5, 0.5], ["Mn", "1c", 0.5, 0.5, 0]], "relaxed_in": "r²SCAN", "starting_structure": "a calculated one from the Alexandria database"}, "values": {"sites": {"Cr1": {"Vzz_1e21_V_per_m2": -0.35, "asymmetry": 0.0, "isotope": "53Cr", "quadrupole_coupling_size_MHz": 1.26, "highest_NQR_line_MHz": 0.632}, "Cr2": {"Vzz_1e21_V_per_m2": 0.52, "asymmetry": 0.38, "isotope": "53Cr", "quadrupole_coupling_size_MHz": 1.9, "highest_NQR_line_MHz": 0.974}, "Mn": {"Vzz_1e21_V_per_m2": 0.49, "asymmetry": 0.0, "Vzz_axis": "along c", "isotope": "55Mn", "quadrupole_coupling_size_MHz": 3.92, "highest_NQR_line_MHz": 1.18}}}, "ground_state": {"method": "r²SCAN", "program": "dft", "energy_above_hull_meV_per_atom": 29, "magnetic_order": "ferrimagnetic"}, "notes_on_the_results": {"notes": ["By Löwdin's projections, Mn's d orbitals hold 5.56 electrons, and dxy + dx²−y² − (dxz + dyz)/2 − dz² is 0.00, with z along the axis of Vzz. These counts move charge from anions to cations, so they compare only between sites with like neighbours, and to about 0.03 electron. A positive imbalance makes Vzz more positive, but uneven p orbitals, which aren't counted, often outweigh it.", "At Cr1 and Cr2, a coarser mesh of k-points may change the gradient by up to a quarter, or by 0.04 × 10²¹ V/m² where it is small."]}, "run_times": {"this_property": ["r²SCAN single point with electric field gradients, 2 runs (4 atoms, spin-polarised): 51 s (7,056 k-points) and 80 s (17,576 k-points) on 16 vCPUs (Intel Xeon).", "r²SCAN single point (4 atoms, 3,872 k-points, spin-polarised): 1.8 min on 4 vCPUs (Intel Xeon).", "Together these used 42 vCPU-minutes."]}}